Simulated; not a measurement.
{"formula": "GeV4Se4S4", "space_group": "F-43m", "property": "magnetocrystalline anisotropy and orbital moments", "method": {"name": "r²SCAN with spin–orbit coupling, in the projected form, by second variation, summed by tetrahedra, without the spins' canting", "program": "dft", "known_error": "On 20 ferromagnetic metals in our tests, given their measured structures and orders, it had the measured easy direction for 16 and the anisotropy constant within a factor of two for 10, but another order can reverse its sign. r²SCAN has no unique form for spins that can tilt. On 60 random magnets with small cells, in the DFT code but with smearing, older PAW data and coarser k-meshes, the spin–orbit part in its multicollinear form, which we trust less, differed from the projected form's by a median of 21%, and had the other sign for 6."}, "notes": ["The anisotropy is for 0 K, and includes the dipolar energy. We haven't tested the orbital moments against measurements.", "The remaining notes are on the crystal's structure and ground state.", "Without a U, r²SCAN can turn an insulating sulfide or selenide with moments into a metal, as r²SCAN did GaV₄S₈ in our tests, though most such metals had no gap in HSE06 either.", "r²SCAN can give a metal moments that are too large, or that the real one lacks, and can choose the wrong order."], "caution": "The crystal's structure or ground state is in some doubt; see the notes after the results.", "values": {"anisotropy_constant_MJ_per_m3": -0.41, "anisotropy_energy_meV_per_magnetic_atom": -0.16, "easy_plane_at_right_angles_to": "a", "direction_is_clear_of_the_k_point_error": true, "field_that_turns_it_out_of_the_plane_T": 3.1, "spin_magnetisation_T": 0.34, "orbital_moments_μB": {"spins along a": {"V": -0.021, "Se": 0.007}, "spins along b": {"V": -0.028, "Se": 0.01}}}, "structure": {"cell": {"a": 10.05}, "sites": [["Ge", "4a", 0, 0, 0], ["V", "16e", 0.3866, 0.3866, 0.3866], ["Se", "16e", 0.6295, 0.6295, 0.6295], ["S", "16e", 0.1368, 0.1368, 0.1368]], "relaxed_in": "r²SCAN", "starting_structure": "a calculated one from the Open Quantum Materials Database"}, "ground_state": {"method": "r²SCAN", "program": "dft", "energy_above_hull_meV_per_atom": 74, "magnetic_order": "ferromagnetic"}, "notes_on_the_results": {"notes": ["Spin–orbit coupling is added to the collinear state by second variation. In r²SCAN the spin moments within atomic spheres are Ge 0.04, V 1.70, Se −0.12, S −0.05 μB.", "The spins lie in the plane at right angles to a. Along a they cost 0.164 meV per magnetic atom more, so K = −0.41 MJ/m³, to within about 0.02 from the k-points and how they are summed. The order has less symmetry than the crystal, and these directions are for one of its domains.", "In meV per magnetic atom, the energy along b less that along a is made of −0.162 from spin–orbit coupling in second variation with smearing, −0.002 from removing the smearing and +0.000 from the dipolar fields between the atoms (without a sample's shape). Half the change in each element's spin–orbit energy is Ge −0.001, V −0.071, Se −0.091, S +0.003. That splits what two elements cause together equally between them, and would add up to the first part if second order were exact.", "Orbital moments are means over a site's atoms, projected on orthogonalised (Löwdin) atomic orbitals, in second variation, and positive where parallel to the atom's spin.", "As a magnet it has no easy axis, and so no magnetic hardness.", "The dipolar part is summed over the spin density of the run without spin–orbit coupling. It leaves out each atom's field on itself, taking an atom to be all the points that lie nearest to it.", "In its projected form, r²SCAN sees the spin density only along the direction that is being tested, so a tilt of the spins away from that direction has no exchange field. Symmetry lets the spins cant when they lie along some of these directions. The projected form leaves out the energy of that canting, which can exceed the whole anisotropy, and reverse its sign.", "The finest k-mesh has 1,728 points. The directions' energies are summed on it by tetrahedra, which have no smearing but converge more slowly with the k-mesh. The density, the spin and orbital moments and the elements' shares have a Gaussian smearing of 0.1 eV. The PAW data and the cutoff, of 495 eV, are the defaults of the DFT code.", "The remaining notes are on the crystal's structure and ground state.", "A distortion to a lower symmetry strains the crystal by up to 0.8% and shifts atoms by up to 0.06 Å, which is averaged out in the structure that is given."]}, "run_times": {"this_property": ["r²SCAN single point (13 atoms, 6×6×6 k-mesh, spin-polarised): 41 s on 4 vCPUs (Intel Xeon).", "NumPy and SciPy, dipolar sum over the spin density: 9 s on 4 vCPUs (Intel Xeon).", "r²SCAN single point with force-theorem magnetic anisotropy, continued from the converged state (13 atoms, 6×6×6 k-mesh, 12×12×12 k-mesh for the non-self-consistent bands, spin-polarised): 6.4 min on 4 vCPUs (Intel Xeon).", "Together these used 29 vCPU-minutes."]}}